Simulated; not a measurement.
{"formula": "Rb3Sr2CaCl9", "space_group": "P-3m1", "property": "spin–orbit splittings at the band edges", "method": {"name": "r²SCAN with spin–orbit coupling", "program": "dft", "known_error": "In our tests on 11 semiconductors with no atom heavier than tellurium, r²SCAN's split-off energies were typically 5% under the measured ones (in Carrier and Wei, arXiv:cond-mat/0403409), while its gaps are usually too narrow, and its spin splittings have had only one test against measurement (Sakano et al., arXiv:1205.3005)."}, "notes": ["The bands, and so the gap, were made self-consistent with spin–orbit coupling, with no atom moved.", "The crystal has an inversion, which with time reversal keeps every level twofold, so no band's spins are split.", "The remaining notes are on the crystal's structure and ground state.", "The gap of a halide in r²SCAN+rVV10 is typically 25 to 35% too narrow, by our tests."], "values": {"r²SCAN_gap_without_the_coupling_eV": 5.52, "r²SCAN_gap_with_the_coupling_eV": 5.5, "valence_top_at": "A", "conduction_bottom_at": "Γ", "valence_split_off_energy_eV": 0.062, "valence_spin_splitting_meV": 0, "valence_spin_splitting_coefficient_α_eV_Å": 0, "conduction_spin_splitting_meV": 0, "conduction_spin_splitting_coefficient_α_eV_Å": 0}, "structure": {"cell": {"a": 7.785, "c": 9.571}, "sites": [["Rb", "1a", 0, 0, 0], ["Rb", "2d", "1/3", "2/3", 0.3393], ["Sr", "2d", "1/3", "2/3", 0.8267], ["Ca", "1b", 0, 0, 0.5], ["Cl", "3e", 0.5, 0, 0], ["Cl", "6i", 0.1626, 0.8374, 0.6596]], "relaxed_in": "r²SCAN+rVV10", "starting_structure": "a calculated one from the Alexandria database"}, "ground_state": {"method": "r²SCAN+rVV10", "program": "dft", "energy_above_hull_meV_per_atom": 74, "magnetic_order": "none"}, "notes_on_the_results": {"notes": ["Without the coupling, the valence edge at A has three levels within 2.5 meV. With it, the second pair of levels there lies 2.0 meV lower than the first, and the third 63 meV lower. That fits one threefold level which the crystal field has split, with a split-off energy of 62 meV, though the levels' orbitals weren't examined.", "Without the coupling, the conduction edge isn't a threefold level that lies clear of the other bands, so it gets no split-off energy."]}, "run_times": {"this_property": ["r²SCAN single point, 2 runs (15 atoms): 13 s (18 k-points) and 28 s (100 k-points) on 4 vCPUs (Intel Xeon).", "r²SCAN single point with band energies, 2 runs (15 atoms, 18 k-points): 11 s (bands at 31 k-points) and 14 s (bands at 44 k-points) on 16 vCPUs (Intel Xeon).", "r²SCAN+SOC single point with band energies (15 atoms, 18 k-points, with a search for the band edges over many further k-points): 18 s on 16 vCPUs (Intel Xeon).", "Together these used 14 vCPU-minutes."]}}